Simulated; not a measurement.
{"formula": "CsAcZnO3", "space_group": "P2_1/m", "property": "band gap", "method": {"name": "HSE06, without phonons or spin–orbit coupling, but for the values that name the coupling", "program": "dft", "known_error": "In our tests on 31 oxides and halides of Zn, Cd, Ga, In, Ge, Sn or Sb, HSE06's gap was nearly always narrower than the measured one, by 0.55 eV on average."}, "notes": ["The change that spin–orbit coupling makes to the gap is from HSE06 made self-consistent with it.", "Coordinates of k are in the reciprocal axes of the conventional cell."], "structure": {"cell": {"a": 8.325, "b": 3.838, "c": 8.53, "beta": 103.48}, "sites": [["Cs", "2e", 0.2067, 0.25, 0.1798], ["Zn", "2e", 0.61, 0.25, 0.0736], ["Ac", "2e", 0.1691, 0.25, 0.6468], ["O", "2e", 0.4638, 0.25, 0.8604], ["O", "2e", 0.8405, 0.25, 0.1599], ["O", "2e", 0.869, 0.25, 0.5469]], "relaxed_in": "r²SCAN", "starting_structure": "a calculated one from the Alexandria database"}, "values": {"band_gap_eV": 3.56, "gap_type": "indirect", "valence_top_at": "zone-boundary point k = (0.5, 0.5, 0)", "conduction_bottom_at": "Γ", "least_direct_gap_eV": 3.79, "least_direct_gap_at": "Γ", "band_gap_with_spin_orbit_eV": 3.35, "least_direct_gap_with_spin_orbit_eV": 3.67}, "ground_state": {"method": "r²SCAN", "program": "dft", "energy_above_hull_meV_per_atom": 51, "band_gap_eV": 2.61, "band_gap_with_spin_orbit_eV": 2.43, "magnetic_order": "none"}, "run_times": {"this_property": ["HSE06 single point with band energies, 2 runs (12 atoms): 21 s (18 k-points, bands at 2 k-points) and 44 s (48 k-points, bands at 5 k-points) on 16 vCPUs (Intel Xeon).", "HSE06+SOC single point with band energies (12 atoms, 18 k-points, bands at 2 k-points): 4.9 min on 32 vCPUs (AMD EPYC).", "Together these used 2.9 vCPU-hours."]}}